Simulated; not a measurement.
{"title": "Ir dissolved in NiSi", "series": ["Guests in NiSi, between the sites", "Guests in NiSi, on the Ni site", "Guests in NiSi, on the Si site", "Ir in silicides, between the sites", "Ir in silicides, on a metal's site", "Ir in silicides, on a non-metal's site"], "method": "Plane-wave PAW DFT in our DFT code, in a neutral periodic cell of the ideal crystal, of fixed size, at 0 K, with no zero-point energy or spin–orbit coupling. The learned potential PET-MAD-S 1.6 proposed starting structures, and gives none of the values. r²SCAN relaxed them with quicker settings: a 2×2×2 k-mesh, a smearing of 0.2 eV, coarser grids, larger cores for a host's late metals, and plane waves that fade out around 390 eV. r²SCAN's energies are single points at those structures, on a 6×6×6 mesh (interpolated from a coarser one) with that cutoff at 570 eV and a search for lower electronic and magnetic states, and are extrapolated from a smearing of 0.1 eV to none. PBEsol, RPBE and optB86b-vdW gave single points on the coarse mesh, with spin only where r²SCAN has moments and with those structures stretched to each one's own lattice, and take r²SCAN's correction for the mesh.", "definitions": "A solution energy is that of putting one guest atom in the crystal, and is positive where that costs energy. The guest comes from face-centred cubic Ir. A removed host atom goes to a reservoir at either of two limits. Each is where the host meets that pure element (face-centred cubic Ni; diamond-cubic Si) or, if that comes first, where the other element's vacancies cost nothing. Each method has its own limits, which are named as in r²SCAN. These are outer bounds, which ignore antisites, the host's other compounds and any that the guest would form. A relaxation volume is by how much the defect would swell the crystal at a fixed shape (which the bulk modulus also assumes), from the cell's pressure. The strain energy is roughly what that swelling would take off the solution energy, and hasn't been taken off. A route's highest saddle includes the making of any vacancy, and so is its activation energy in equilibrium, along its easiest direction. Routes and sites that aren't listed aren't compared, and may be lower.", "known_errors": "These solution energies haven't been checked against measurements. Interstitials' barriers in compounds haven't been checked against measurements. In compounds, activation energies were on average 51% off the measured ones, and 9 of 10 were too high. That misses our mark for the values. In tests, a final mesh 1.6 times as dense moved 9 solution energies by 0.03 eV on average (0.9% of their size, and 0.06 eV at most). Cells of twice the size moved 15 solution energies by 0.05 eV on average (1.4% of their size, and 0.19 eV at most). VASP in our DFT code's place moved 9 solution energies by 0.01 eV on average (0.3% of their size, and 0.03 eV at most).", "doubts": ["Some of these results are doubtful; see the notes after them."], "host": {"name": "NiSi", "structure": "MnP type", "space_group": "Pnma (62)", "r²SCAN lattice constants, Å": [5.113, 3.343, 5.57], "r²SCAN bulk modulus, GPa": 182, "supercell": "96 sites, at least 11.14 Å from their images", "formation energy, eV per atom": {"r²SCAN": -0.47, "PBEsol": -0.59, "RPBE": -0.46, "optB86b-vdW": -0.49}, "r²SCAN mean Bader charges, e": {"Ni": -0.52, "Si": 0.52}, "r²SCAN chemical potentials, in eV from the pure elements'": {"Ni-rich": {"Ni": 0.0, "Si": -0.95}, "Si-rich": {"Ni": -0.95, "Si": 0.0}}}, "sites": {"on the Ni site": {"solution energy, eV": {"against pure Ni": {"r²SCAN": -0.57, "PBEsol": -0.29, "RPBE": -0.5, "optB86b-vdW": -0.38}, "Ni-rich": {"r²SCAN": -0.57, "PBEsol": -0.29, "RPBE": -0.5, "optB86b-vdW": -0.38}, "Si-rich": {"r²SCAN": -1.52, "PBEsol": -1.47, "RPBE": -1.43, "optB86b-vdW": -1.36}}, "agreement": "r²SCAN, PBEsol, RPBE and optB86b-vdW put its value against pure Ni from -0.57 to -0.29 eV, a spread of 49% of r²SCAN's value.", "in r²SCAN": {"guest's nearest atoms' distances, Å": {"Si": [2.34, 2.36, 2.36, 2.43, 2.44, 2.45], "Ni": [2.66, 2.69, 2.75, 2.75]}, "guest's Bader charge, e": -1.93, "guest's Bader volume, Å³": 20.2, "guest's moment, μB": 0.0, "relaxation volume, Å³": 5.8, "those distances in the perfect crystal, Å": {"Si": [2.26, 2.31, 2.31, 2.36, 2.39, 2.39], "Ni": [2.65, 2.65, 2.69, 2.69]}, "guest's distance from the site, Å": 0.03, "largest move of a host atom, Å": 0.08, "strain energy of the fixed cell, eV": 0.02, "atoms around the guest (x y z from it, Å)": "Si 1.72 0.00 1.58; Si 0.94 1.74 -1.29; Si 0.95 -1.74 -1.30; Si -0.91 0.00 -2.25; Si -1.65 -1.69 0.63; Si -1.65 1.69 0.63; Ni 2.58 0.00 -0.66; Ni -2.61 0.00 -0.67; Ni 0.06 -1.70 2.16; Ni 0.06 1.71 2.16; Ni -0.02 -3.37 0.02; Ni -0.02 3.38 0.02"}}, "on the Si site": {"solution energy, eV": {"against pure Si": {"r²SCAN": 2.11, "PBEsol": 2.33, "RPBE": 1.94, "optB86b-vdW": 2.08}, "Ni-rich": {"r²SCAN": 1.16, "PBEsol": 1.15, "RPBE": 1.01, "optB86b-vdW": 1.1}, "Si-rich": {"r²SCAN": 2.11, "PBEsol": 2.33, "RPBE": 1.94, "optB86b-vdW": 2.08}}, "agreement": "r²SCAN, PBEsol, RPBE and optB86b-vdW put its value against pure Si from 1.94 to 2.33 eV, a spread of 18% of r²SCAN's value.", "in r²SCAN": {"guest's nearest atoms' distances, Å": {"Ni": [2.45, 2.45, 2.6, 2.6, 2.63, 2.67, 3.02], "Si": [2.47, 2.47, 2.57, 3.03, 3.07, 3.09]}, "guest's Bader charge, e": -0.86, "guest's Bader volume, Å³": 18.0, "guest's moment, μB": 0.0, "relaxation volume, Å³": 2.6, "those distances in the perfect crystal, Å": {"Ni": [2.26, 2.31, 2.31, 2.36, 2.39, 2.39], "Si": [2.65, 2.65]}, "guest's distance from the site, Å": 0.41, "largest move of a host atom, Å": 0.41, "strain energy of the fixed cell, eV": 0.0, "atoms around the guest (x y z from it, Å)": "Ni 0.86 -2.02 -1.07; Ni 0.85 2.03 -1.07; Si 1.51 -1.58 1.16; Si 1.50 1.59 1.16; Si 2.21 0.00 -1.32; Ni -1.89 -1.78 -0.23; Ni -1.88 1.79 -0.23; Ni -1.88 0.01 1.84; Ni 0.66 0.00 2.59; Ni 0.63 0.01 -2.95; Si -2.68 0.00 -1.41; Si -0.94 -1.70 -2.38; Si -0.94 1.72 -2.39; Si -0.25 -3.35 0.37; Si -0.25 3.37 0.37"}}, "added, as an interstitial": {"solution energy, eV": {"r²SCAN": 0.18, "PBEsol": 0.45, "RPBE": 0.16, "optB86b-vdW": 0.31}, "agreement": "r²SCAN, PBEsol, RPBE and optB86b-vdW put it from 0.16 to 0.45 eV, a spread of 161% of r²SCAN's value.", "in r²SCAN": {"form": "The guest is on a site of Ni, 0.07 Å from its centre. An atom of Ni (4.0 Å from the guest) lies off the sites, 2.12 Å from an atom of Si.", "guest's nearest atoms' distances, Å": {"Si": [2.33, 2.35, 2.36, 2.38, 2.43, 2.44], "Ni": [2.64, 2.71, 2.73, 2.79]}, "guest's Bader charge, e": -2.06, "guest's Bader volume, Å³": 20.4, "guest's moment, μB": 0.0, "relaxation volume, Å³": 19.3, "atoms around the guest (x y z from it, Å)": "Si -1.70 -0.04 -1.59; Si -0.93 1.71 1.32; Si 1.46 -1.78 -0.54; Si -0.92 -1.78 1.28; Si 1.68 1.63 -0.65; Si 0.92 -0.04 2.26; Ni -2.56 -0.03 0.66; Ni 2.61 0.05 0.75; Ni -0.04 1.66 -2.16; Ni -0.06 -1.76 -2.16; Ni 0.04 3.30 -0.02; Ni 0.01 -3.48 -0.02", "strain energy of the fixed cell, eV": 0.19}}}, "compared": {"Ni-rich": {"lowest of these sites": {"r²SCAN": "Ni site", "PBEsol": "Ni site", "RPBE": "Ni site", "optB86b-vdW": "Ni site"}, "each route's highest saddle over the guest on its lowest site, eV": {"as an interstitial": {"r²SCAN": 4.01, "PBEsol": 3.84, "RPBE": 3.58, "optB86b-vdW": 3.73}, "by Ni vacancies": {"r²SCAN": 4.99, "PBEsol": 4.8, "RPBE": 4.51, "optB86b-vdW": 4.63}, "by Si vacancies": {"r²SCAN": 3.02, "PBEsol": 3.01, "RPBE": 2.58, "optB86b-vdW": 2.8}}, "lowest of these routes": {"r²SCAN": "by Si vacancies", "PBEsol": "by Si vacancies", "RPBE": "by Si vacancies", "optB86b-vdW": "by Si vacancies"}}, "Si-rich": {"lowest of these sites": {"r²SCAN": "Ni site", "PBEsol": "Ni site", "RPBE": "Ni site", "optB86b-vdW": "Ni site"}, "each route's highest saddle over the guest on its lowest site, eV": {"as an interstitial": {"r²SCAN": 4.95, "PBEsol": 5.02, "RPBE": 4.51, "optB86b-vdW": 4.71}, "by Ni vacancies": {"r²SCAN": 4.04, "PBEsol": 3.62, "RPBE": 3.59, "optB86b-vdW": 3.65}, "by Si vacancies": {"r²SCAN": 5.86, "PBEsol": 6.55, "RPBE": 5.36, "optB86b-vdW": 5.74}}, "lowest of these routes": {"r²SCAN": "by Ni vacancies", "PBEsol": "by Ni vacancies", "RPBE": "by Ni vacancies", "optB86b-vdW": "by Ni vacancies"}}}, "notes_on_the_results": {"doubts": ["The route by Si vacancies has doubts, which its own record lists."]}, "run_times": ["r²SCAN relaxation of the perfect supercell, in our DFT code (96 atoms): 26 s on 16 vCPUs (AMD EPYC).", "r²SCAN single points at the full cutoff, on the fine mesh with a search for lower electronic states, and on the coarse mesh, in our DFT code, 11 runs (96 to 97 atoms): 767 to 3,452 s each on 16 vCPUs (AMD EPYC, Intel Xeon).", "single points in PBEsol, RPBE, optB86b-vdW, in our DFT code, 4 runs (96 to 97 atoms): 138 to 1,964 s each on 8 vCPUs (AMD EPYC, Intel Xeon).", "relaxations of a reference crystal or molecule in each functional, in our DFT code, 8 runs (1 to 8 atoms): 8 to 144 s each on 8 vCPUs (AMD EPYC).", "a search for single sites' forms with the learned potential PET-MAD-S 1.6, which only proposes structures, 2 runs (96 atoms): 50 to 81 s each on 4 vCPUs (AMD EPYC, Intel Xeon).", "r²SCAN relaxations of one site, in our DFT code, 2 runs (96 atoms): 59 to 70 s each on 8 vCPUs (AMD EPYC).", "a search for forms and paths with the learned potential PET-MAD-S 1.6, which only proposes structures, 2 runs (97 atoms): 1,140 to 1,772 s each on 8 vCPUs (AMD EPYC, Intel Xeon).", "a stretch of the search for the lowest path, which is many r²SCAN relaxations and elastic bands, in our DFT code, 2 runs (97 atoms): 1,018 to 2,786 s each on 16 vCPUs (Intel Xeon)."]}